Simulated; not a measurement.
{"film": "amorphous In₂O₃", "defect": "one added H", "method": "Plane-wave PAW DFT in VASP 6.6.1, with the potentials In_d, Ga_d_GW, Zn, O and H, at 450 eV, in a periodic amorphous cell of about 72 metal atoms, made self-consistent at the one k-point (¼, ¼, ¼). Each run begins with a rough one in PBEsol, which in a charged cell gives a BRMIX warning, as it starts from neutral atoms. Every run is a single point at a structure that r²SCAN relaxed in our DFT code, in a cell that a learned potential had quenched. A defect's structure is a minimum from a search about one site. It needn't be the lowest there, nor its charge the stable one. The cell has one defect for about 100 O, and a uniform background cancels any charge. Its O are matched to the perfect film's by the least movement, which also names any vacant site, and a distance from the defect is from the nearest of that site and its H. The O K edge is the absorption of X-rays by one O's 1s electron, in the dipole approximation, as the mean of three polarisations. The cell is made self-consistent, without spin, with a whole 1s electron or half of one taken from that O and from the cell, in the meta-GGA r²SCAN or LAK. With that density held, the empty levels are found at four special k-points. A line's energy is its level, plus the cost in total energy of the whole hole in the same functional, plus one constant for each method, which puts crystalline ZnO's highest peak at 537.6 eV, the median of seven published spectra, which span 1.1 eV. Lines are Gaussians, 1 eV wide at half height, and there are no vibrations or excitations of a second electron. Everything is for 528 to 548 eV. The edge is where the cross-section first reaches 0.25 Mb, the mean energy is weighted by it, and a peak is a maximum that stands out by 3% of the highest. An initial-state shift is the depth of r²SCAN's 1s level with no hole, less the mean in the perfect cell. For that, the levels of the half of the atoms that lie furthest from the defect are aligned with the perfect cell's. The O is the hydroxyl's, or at a vacancy the one within 4 Å whose level the vacancy changes most, up or down. It's compared with the O at the same site of the perfect film. A film's spectrum would be the mean over all its O. The initial-state shifts aren't corrected for the charged defect's periodic images or background. In, Ga and Zn count as bonded to O within 2.65, 2.35 and 2.5 Å, and to H within 2.45, 2.2 and 2.25, and H to O within 1.3. Sites with no such form, which can be most of them, give no value. Two sites that lead to one form count once, and a quantity is over those that have it in all its methods.", "film's_making": "The film is modelled by 7 cubic, periodic and stoichiometric cells of 180 atoms, with no surface and no hydrogen of their own. A learned potential cooled each from a melt, at 30 K/ps from 1,900 to 700 K, at no pressure. Most compositions were cooled more slowly, but those like this one then tend to crystallise. 5 more of this film's cells were dropped for beginning to crystallise. r²SCAN relaxed the cells to zero pressure, though a cube keeps a shear stress of about 1 GPa, and aged them: it put a vacancy (neutral, and +2) or a proton at each O, or a hydride beside each metal atom, relaxed, undid that and relaxed again, and kept any form that was over 0.04 eV lower with no O–O or metal–metal bond. A wider search can still find lower ones. A sputtered or ALD film isn't made so, and its structure may differ.", "known_errors": "At three sites in r²SCAN with a whole hole, a 3×3×3 mesh in place of the four k-points changed the cross-section by 1% on average, and moved the edge and peaks by at most 0.1 eV, though a faint peak can come or go. No larger cell was tried, and no second code has repeated a spectrum.", "lab_check": "Six measured peaks of crystalline β-Ga₂O₃, In₂O₃ and Mg(OH)₂ were compared with our nearest ones. On the scale that we had fixed beforehand, from the highest peaks of ZnO and MgO, r²SCAN's with a whole hole were 1.0 eV off on average, or 30% of the peaks' spacing, which misses our bar of 15%. That matched different peaks of MgO, so after seeing the spectra we set the scale here on ZnO alone. On it the miss is 0.5 eV (15%) with a whole hole in either functional, which is no fresh test. Half a hole does as well on the oxides, but gives no separate first peak in the hydroxide. The heights weren't checked, and we found no measured spectrum of a film like these or of a defect.", "summary_of": "O K edges", "density_g/cm³": 6.77, "cells": 7, "the change from the perfect film in the edge of a hydroxyl's O at charge +1, in eV": {"values": 29, "how_many_of_those_are_of_a_form_that": {"relaxes to another structure in HSE06": 3, "lies over another that a wider search found at its site": 4, "leaves a lasting rearrangement of the film": 3}, "mean": {"r²SCAN, whole hole": 2.1, "r²SCAN, half a hole": 2.25, "LAK, whole hole": 2.19}, "standard_deviation": {"r²SCAN, whole hole": 0.29, "r²SCAN, half a hole": 0.34, "LAK, whole hole": 0.28}, "least": {"r²SCAN, whole hole": 1.42, "r²SCAN, half a hole": 1.48, "LAK, whole hole": 1.52}, "most": {"r²SCAN, whole hole": 2.6, "r²SCAN, half a hole": 2.85, "LAK, whole hole": 2.64}, "mean_by_the_atom's_neighbours,_or_for_a_hydroxyl's_H_by_its_O's": {"In2 (6 values)": {"r²SCAN, whole hole": 1.94, "r²SCAN, half a hole": 2.03, "LAK, whole hole": 2.06}, "In3 (22 values)": {"r²SCAN, whole hole": 2.14, "r²SCAN, half a hole": 2.31, "LAK, whole hole": 2.22}}}, "the change from the perfect film in the mean energy of a hydroxyl's O at charge +1, in eV": {"values": 29, "how_many_of_those_are_of_a_form_that": {"relaxes to another structure in HSE06": 3, "lies over another that a wider search found at its site": 4, "leaves a lasting rearrangement of the film": 3}, "mean": {"r²SCAN, whole hole": 1.05, "r²SCAN, half a hole": 1.56, "LAK, whole hole": 1.07}, "standard_deviation": {"r²SCAN, whole hole": 0.25, "r²SCAN, half a hole": 0.23, "LAK, whole hole": 0.26}, "least": {"r²SCAN, whole hole": 0.6, "r²SCAN, half a hole": 1.15, "LAK, whole hole": 0.59}, "most": {"r²SCAN, whole hole": 1.81, "r²SCAN, half a hole": 2.2, "LAK, whole hole": 1.86}, "mean_by_the_atom's_neighbours,_or_for_a_hydroxyl's_H_by_its_O's": {"In2 (6 values)": {"r²SCAN, whole hole": 1.13, "r²SCAN, half a hole": 1.66, "LAK, whole hole": 1.16}, "In3 (22 values)": {"r²SCAN, whole hole": 1.03, "r²SCAN, half a hole": 1.53, "LAK, whole hole": 1.04}}}, "the edge of a hydroxyl's O at charge +1, in eV": {"values": 29, "how_many_of_those_are_of_a_form_that": {"relaxes to another structure in HSE06": 3, "lies over another that a wider search found at its site": 4, "leaves a lasting rearrangement of the film": 3}, "mean": {"r²SCAN, whole hole": 533.21, "r²SCAN, half a hole": 533.19, "LAK, whole hole": 533.27}, "standard_deviation": {"r²SCAN, whole hole": 0.34, "r²SCAN, half a hole": 0.42, "LAK, whole hole": 0.31}, "least": {"r²SCAN, whole hole": 532.54, "r²SCAN, half a hole": 532.44, "LAK, whole hole": 532.63}, "most": {"r²SCAN, whole hole": 534.0, "r²SCAN, half a hole": 534.17, "LAK, whole hole": 533.98}, "mean_by_the_atom's_neighbours,_or_for_a_hydroxyl's_H_by_its_O's": {"In2 (6 values)": {"r²SCAN, whole hole": 532.82, "r²SCAN, half a hole": 532.72, "LAK, whole hole": 532.9}, "In3 (22 values)": {"r²SCAN, whole hole": 533.3, "r²SCAN, half a hole": 533.31, "LAK, whole hole": 533.35}}}, "the mean energy of a hydroxyl's O at charge +1, in eV": {"values": 29, "how_many_of_those_are_of_a_form_that": {"relaxes to another structure in HSE06": 3, "lies over another that a wider search found at its site": 4, "leaves a lasting rearrangement of the film": 3}, "mean": {"r²SCAN, whole hole": 539.17, "r²SCAN, half a hole": 539.78, "LAK, whole hole": 539.17}, "standard_deviation": {"r²SCAN, whole hole": 0.27, "r²SCAN, half a hole": 0.26, "LAK, whole hole": 0.28}, "least": {"r²SCAN, whole hole": 538.42, "r²SCAN, half a hole": 539.02, "LAK, whole hole": 538.38}, "most": {"r²SCAN, whole hole": 539.83, "r²SCAN, half a hole": 540.37, "LAK, whole hole": 539.88}, "mean_by_the_atom's_neighbours,_or_for_a_hydroxyl's_H_by_its_O's": {"In2 (6 values)": {"r²SCAN, whole hole": 539.1, "r²SCAN, half a hole": 539.68, "LAK, whole hole": 539.1}, "In3 (22 values)": {"r²SCAN, whole hole": 539.19, "r²SCAN, half a hole": 539.81, "LAK, whole hole": 539.19}}}}